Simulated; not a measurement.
{"formula": "ZrVAl6", "space_group": "P4/mmm", "property": "magnetic moments under pressure", "method": {"name": "r²SCAN, from cells of slightly less and more volume with the shape and atoms relaxed, at 0 K", "program": "dft", "known_error": "In our tests of r²SCAN on three strongly magnetic metals, the net moment's fall with pressure was within 12% of the measured one in two of them, but three times too small in YFe₂, and in 29 crystals whose d ln m/d ln V was 1 or more, another meta-GGA found no magnetic order in half, and typically differed by a factor of two in the rest."}, "caution": "The crystal's structure or ground state is in some doubt; see the notes after the results.", "values": {"log_moment_slope_with_log_volume": null, "hydrostatic_bulk_modulus_GPa": 118}, "structure": {"cell": {"a": 3.848, "c": 8.618}, "sites": [["Zr", "1a", 0, 0, 0], ["V", "1d", 0.5, 0.5, 0.5], ["Al", "1b", 0, 0, 0.5], ["Al", "1c", 0.5, 0.5, 0], ["Al", "4i", 0, 0.5, 0.2629]], "relaxed_in": "r²SCAN", "starting_structure": "a guess, made by putting other elements into a known structure and scaling its cell"}, "ground_state": {"method": "r²SCAN", "program": "dft", "energy_above_hull_meV_per_atom": 34, "magnetic_order": "ferromagnetic", "kind_of_order_is_decided_in_this_method": false}, "notes_on_the_results": {"notes": ["With 2% less and more volume (steps of 0.02 in ln V), and the shape and atoms relaxed, in the same magnetic order, the pressure changes by +2.47 and −2.27 GPa, which is a bulk modulus of 118 GPa. Each 1% of volume changes a by 0.33% and c by 0.35%.", "The moments are too weak for a slope, at 0.036 μB per atom. From the squeezed cell to the stretched one, the integral of the spin density's size is 0.028, 0.036 and 0.046 μB per atom.", "The remaining notes are on the crystal's structure and ground state.", "The magnetic order is undecided, since the lowest states are too close to rank with confidence. DFT often gives a metal weak moments that the real one lacks, so this one's may not be real."]}, "run_times": {"this_property": ["r²SCAN relaxation in a fixed cell, 5 runs (8 atoms, 648 k-points, spin-polarised): from 8 s (1 step) to 21 s (3 steps) on 16 vCPUs (Intel Xeon), summing to 77 s."]}}